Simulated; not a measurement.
{"formula": "C6H8MnN8O4", "space_group": "Pnnm", "property": "relaxed structure and formation energy", "method": {"name": "r²SCAN+rVV10", "program": "dft", "known_error": "On molecular and organic crystals with hydrogen in our tests, none with a Hubbard U, it put 14 formation energies 0.1 eV per atom below their measured enthalpies, and made volumes 5% too small, on average. Its competing phases and elements may have used any of our builds. Put on one zero, their energies agreed within 0.13 meV per atom in nine of ten, but about one magnetic run in fifty ended in another state."}, "notes": ["The hull is built from a list of measured and predicted phases of these elements, in the same method. Most of those were relaxed by a learned potential and then loosely by DFT, which in a few left the potential's cell as it was.", "In our tests the cohesive energies of 22 transition metals missed by 0.4 eV per atom on average, and a compound carries its elements' errors in proportion.", "The formation energy leaves out zero-point energy, which matters with so much hydrogen, and in our tests those of compounds rich in N–H bonds lay 0.06 to 0.19 eV per atom below their measured enthalpies.", "An organic compound can lie far above the hull and still keep, since its bonds change only over high barriers.", "The groups are judged by their atoms' distances, and leave out bonds to metals.", "A label such as C1 counts that element's sites, in the structure's order.", "The formation energy is relative to antiferromagnetic δ-Mn (lower in r²SCAN+rVV10 than its usual form), graphite, O₂ molecules, N₂ molecules and H₂ molecules.", "Our list of phases has no other structure of this formula, so none was compared.", "Its gap is called direct or indirect in the zone of the magnetic cell, which is twice as large as the crystal's primitive cell and folds its bands.", "Without a U, the gap in r²SCAN+rVV10 of a compound with moments on an open d shell can be several times too narrow.", "r²SCAN+rVV10 can choose the wrong magnetic order, or give one to a crystal that really has none."], "caution": "Some of these results are doubtful; see the notes after them.", "values": {"formation_energy_eV_per_atom": -0.331, "energy_above_hull_meV_per_atom": 259, "cohesive_energy_eV_per_atom": 4.71, "band_gap_eV": 1.7, "gap_is_direct": true, "least_direct_gap_eV": 1.7, "density_g_per_cm3": 1.83, "volume_Å3_per_atom": 10.47, "magnetic_order": "antiferromagnetic", "kind_of_order_is_decided_in_this_method": true, "net_moment_μB_per_formula_unit": 0.0, "covalent_groups_of_non_metals_per_formula_unit": {"C2O4": 1, "C2H4N4": 2}, "dimensions_of_bonding": 1, "is_polar": false, "nearest_neighbours_Å": {"N–H": 1.02, "C–H": 1.08, "C–O": 1.25, "C–N": 1.31, "Mn–O": 2.17}, "neighbours": {"Mn": "4 O at 2.17 Å and 2 N at 2.20 Å [MnO₄N₂ octahedron, angles 77 to 103°]", "C1": "2 O at 1.25 Å (126° apart) and 1 C at 1.55 Å", "C2 and C3": "1 H at 1.08 Å and 2 N at 1.31 to 1.37 Å (N–C–N 109 to 110°)", "O": "1 C at 1.25 Å and 1 Mn at 2.17 Å (C–O–Mn 113°)", "N1": "1 C at 1.31 Å, 1 N at 1.38 Å (C–N–N 108°) and 1 Mn at 2.20 Å", "N2": "2 C at 1.35 and 1.37 Å and 1 N at 1.40 Å", "N3": "1 C at 1.31 Å and 1 N at 1.38 Å (C–N–N 107°)", "N4": "2 H at 1.02 Å (107° apart) and 1 N at 1.40 Å", "H1 and H2": "1 C at 1.08 Å", "H3": "1 N at 1.02 Å, facing 1 O at 1.92 Å (N–H···O 166°)"}, "lowest_mixture_of_other_formulas": [{"formula": "NH4CH2O2N", "space_group": "Ibam", "share_of_atoms": 0.543, "formation_energy_eV_per_atom": -0.731, "structure_is_from": "the Materials Project"}, {"formula": "N2", "space_group": "P4_2/mnm", "share_of_atoms": 0.198, "formation_energy_eV_per_atom": -0.047, "structure_is_from": "the Materials Project"}, {"formula": "C", "share_of_atoms": 0.173}, {"formula": "Mn3O4", "space_group": "I4_1/amd", "share_of_atoms": 0.086, "formation_energy_eV_per_atom": -2.125}], "energy_above_that_mixture_meV_per_atom": 259}, "measured": ["Measured at an unlisted temperature: a = 5.599 Å, b = 14.232 Å and c = 7.401 Å (García-Couceiro et al., Inorganic Chemistry, 2005; COD 4309933). The relaxed volume is 4.1% smaller. In the measured cell, the relaxed fractional coordinates put every atom but H within 0.09 Å of its measured place, and every H within 0.22 Å. A measured place of H is often rough, above all where it was found with X-rays, which hardly see H and put it too near the atom that it is bonded to.", "Measured: volume 10.92 Å³/atom (293 K, diffraction)."], "structure": {"cell": {"a": 5.598, "b": 14.326, "c": 7.051}, "sites": [["Mn", "2a", 0, 0, 0], ["C", "4f", 0, 0.5, 0.3899], ["C", "4g", 0.1597, 0.2944, 0], ["C", "4g", 0.1608, 0.7902, 0], ["O", "8h", 0.1976, 0.4898, 0.3086], ["N", "4g", 0.0239, 0.1534, 0], ["N", "4g", 0.0839, 0.7012, 0], ["N", "4g", 0.2287, 0.2069, 0], ["N", "4g", 0.2398, 0.6248, 0], ["H", "4g", 0.2758, 0.3546, 0], ["H", "4g", 0.3484, 0.8082, 0], ["H", "8h", 0.2058, 0.5847, 0.1165]], "relaxed_in": "r²SCAN+rVV10", "before_relaxation": {"source": "a measured one from the Crystallography Open Database", "space_group": "Pnnm", "cell": {"a": 5.599, "b": 14.232, "c": 7.401}, "sites": [["Mn", "2a", 0, 0, 0], ["C", "4f", 0, 0.5, 0.3965], ["C", "4g", 0.1531, 0.2963, 0], ["C", "4g", 0.1627, 0.7856, 0], ["O", "8h", 0.1971, 0.4929, 0.3179], ["N", "4g", 0.0157, 0.1564, 0], ["N", "4g", 0.0889, 0.6968, 0], ["N", "4g", 0.2214, 0.2103, 0], ["N", "4g", 0.242, 0.619, 0], ["H", "4g", 0.247, 0.347, 0], ["H", "4g", 0.315, 0.8, 0], ["H", "8h", 0.21, 0.585, 0.096]]}}, "notes_on_the_results": {"notes": ["DFT reaches this structure both by itself and after a learned potential has taken the relaxation's first steps. No distortion of lower symmetry was looked for, except any that an order of spins or orbitals brings, so the crystal may be unstable against one.", "In a separate calculation of its elastic constants at 0 K, a strain lowered the structure's energy, so it came out mechanically unstable. These values are for it undistorted.", "The strongest bonds, judged by their lengths, form chains, and the shortest contact between those is O–H at 1.92 Å. Between atoms other than H it is O–N at 2.92 Å.", "The relaxed crystal is itself among the listed phases, and the Materials Project or the COD lists a sample in its space group."]}, "run_times": {"relaxation_and_ground_state": ["The learned potential PET-OMat, first guess at the structure, which DFT may not use (54 atoms): 28 s on 4 vCPUs (Intel Xeon).", "r²SCAN+rVV10 single point, 10 runs (spin-polarised): from 7 s (54 atoms, 18 k-points) to 31 s (108 atoms, 8 k-points, light settings) on 16 vCPUs (AMD EPYC), summing to 2.7 min.", "r²SCAN+rVV10 relaxation (54 atoms, 16 k-points, spin-polarised, 14 steps): 9 s on one H100 GPU.", "r²SCAN+rVV10 relaxation, 5 runs (spin-polarised): from 9 s (54 atoms, 18 k-points, 2 steps) to 2.0 min (108 atoms, 32 k-points, 2 steps) on 16 vCPUs (AMD EPYC), summing to 3.7 min.", "r²SCAN+rVV10 single point with band energies (108 atoms, 32 k-points, bands at 28 k-points, spin-polarised): 90 s on 16 vCPUs (AMD EPYC).", "r²SCAN+rVV10 single point with band energies (108 atoms, 32 k-points, bands at 29 k-points, spin-polarised): 7 s on one H100 GPU.", "Together these used 2.1 vCPU-hours and 15 s of an H100."]}}